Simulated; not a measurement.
{"formula": "ZrGeTe3Se", "space_group": "Cmc2_1", "property": "spin–orbit splittings at the band edges", "method": {"name": "r²SCAN with spin–orbit coupling", "program": "dft", "known_error": "In our tests on 11 semiconductors with no atom heavier than tellurium, r²SCAN's split-off energies were typically 5% under the measured ones (in Carrier and Wei, arXiv:cond-mat/0403409), while its gaps are usually too narrow, and its spin splittings have had only one test against measurement (Sakano et al., arXiv:1205.3005)."}, "notes": ["The bands, and so the gap, were made self-consistent with spin–orbit coupling, with no atom moved.", "Coordinates of k are in the reciprocal axes of the conventional cell."], "caution": "Some of these results are doubtful; see the notes after them.", "structure": {"cell": {"a": 3.932, "b": 15.661, "c": 10.97}, "sites": [["Zr", "4a", 0, 0.1539, 0], ["Ge", "4a", 0, 0.2729, 0.2005], ["Te", "4a", 0, 0.2144, 0.4307], ["Te", "4a", 0, 0.4028, 0.6883], ["Te", "4a", 0, 0.4863, 0.4692], ["Se", "4a", 0, 0.129, 0.7401]], "relaxed_in": "r²SCAN+rVV10", "starting_structure": "a calculated one from the Open Quantum Materials Database"}, "values": {"r²SCAN_gap_without_the_coupling_eV": 0.37, "r²SCAN_gap_with_the_coupling_eV": 0.28, "valence_top_at": "near k = (0.02, 0.98, 0)", "conduction_bottom_at": "near k = (0.01, 0, 0.5)", "valence_spin_splitting_meV": 29, "valence_spin_splitting_coefficient_α_eV_Å": 0.48, "conduction_spin_splitting_meV": 0}, "ground_state": {"method": "r²SCAN+rVV10", "program": "dft", "energy_above_hull_meV_per_atom": 39, "magnetic_order": "none"}, "notes_on_the_results": {"notes": ["r²SCAN's gap with the coupling, 0.28 eV, is well under HSE06's with spin–orbit coupling, 0.52, which can make the spin splittings many times too large.", "Without the coupling, neither edge is a threefold level that lies clear of the other bands, so no split-off energy is given.", "Spins at the valence edge: the band's two branches lie 29 meV apart. The edge lies 0.034 Å⁻¹ from the zone-boundary point k = (0, 1, 0), where time reversal makes them meet, and 7.9 meV higher than the band there. Near that point they part by 2αk, with a linear coefficient α of 0.48 eV Å along [1 0 0], 0.05 along [0 1 0], and next to nothing at right angles to both. The spins keep mostly to one axis, along [0 1 0]. Their component along it makes up 99% of their squared length, with each direction of k weighted by its splitting squared. Rashba's pattern makes up 58% of the spins' squared length, with the same weights.", "Spins at the conduction edge: the band's two branches lie within 1 meV of each other. The edge lies 0.011 Å⁻¹ from the zone-boundary point k = (0, 0, 0.5), where time reversal makes them meet, and 1.1 meV lower than the band there. That is more than the splitting, so the edge has been moved by something else, and no linear coefficient describes it.", "The remaining notes are on the crystal's structure and ground state.", "In r²SCAN+rVV10, a gap as narrow as this crystal's is often half the real one, or less."]}, "run_times": {"this_property": ["r²SCAN single point, 2 runs (12 atoms): 17 s (48 k-points) and 29 s (120 k-points) on 4 vCPUs (AMD EPYC).", "r²SCAN single point with band energies (12 atoms, 80 k-points, bands at 99 k-points): 22 s on 16 vCPUs (AMD EPYC).", "r²SCAN single point with band energies (12 atoms, 80 k-points, bands at 8 k-points): 28 s on 4 vCPUs (AMD EPYC).", "r²SCAN+SOC single point with band energies (12 atoms, 81 k-points, with a search for the band edges over many further k-points): 66 s on 16 vCPUs (AMD EPYC).", "Together these used 28 vCPU-minutes."]}}